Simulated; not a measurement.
{"formula": "AlAs", "space_group": "P6_3mc", "property": "point defect", "of": {"defect": "interstitial H"}, "method": {"name": "r²SCAN supercell at one k-point, searched from several starting structures in PBEsol, corrected for its size, and set against HSE06's band edges", "program": "VASP 6.6.1, with our DFT code for the band edges and the permittivity, and pydefect 0.10.1 for the correction", "known_error": "Hydrogen's levels were 0.07 eV from measured ones on average in eight semiconductors; formation energies were 0.5 eV off for Schottky and Frenkel pairs, nearly all in halides, and a like calculation of neutral oxygen vacancies was 0.8 eV off."}, "notes": ["Charges from +1 to −1 were calculated, in a supercell of 48 atoms whose images lie 10.4 Å apart. There, at one mean-value k-point, away from Γ, VASP relaxed eleven defect structures with PBEsol, and then, with r²SCAN, the best at each charge that the defect held. A relaxation stops, often at its first step in the second functional, once it is predicted to gain under 4 meV more in the first or 8 meV in the second, and that gain is counted. One that runs out of steps may have up to 50 meV left. The size correction (after Kumagai and Oba) uses a static permittivity of 10.0 to 10.7 by axis.", "H₂ is taken as no richer than at 1000 K and 1 bar, and all else is at 0 K.", "Only the nearest neighbours are listed, so longer bonds may be left out.", "The remaining notes are on the crystal's structure and ground state.", "The gap in r²SCAN is typically 20 to 30% too narrow, by our tests."], "structure": {"cell": {"a": 4.007, "c": 6.586}, "sites": [["Al", "2b", "1/3", "2/3", 0], ["As", "2b", "1/3", "2/3", 0.3744]], "relaxed_in": "r²SCAN", "starting_structure": "a calculated one from the Alexandria database"}, "values": {"host_band_gap_eV": 2.39, "stable_charges": [1, -1], "transition_levels": [{"charges": "+1/-1", "above_valence_band_eV": 0.9, "below_conduction_band_eV": 1.49}], "formation_energy_with_fermi_level_at_valence_band_top_eV": {"+1": 1.26, "-1": 3.06}, "formation_energy_with_fermi_level_in_mid_gap_eV": 1.87, "growth_for_these_energies": {"favours_the_defect": "most", "chemical_potentials_from_elements_at_0_K_eV": {"H": -0.71}, "in_equilibrium_with": ["H₂ gas at 1000 K and 1 bar"]}}, "ground_state": {"method": "r²SCAN", "program": "our DFT code", "energy_above_hull_meV_per_atom": 6, "magnetic_order": "none"}, "notes_on_the_results": {"notes": ["Aligned by the mean electrostatic potential, HSE06's valence-band top lies 0.22 eV below r²SCAN's, and its conduction-band bottom 0.05 eV above r²SCAN's, whose gap is 2.12 eV with the supercell's settings. Unless it is said below, a deep level stays put while those edges move, so its depth changes by that edge's shift.", "The level (+1/−1) takes more than one electron at once (negative U), and there the charge 0 lies 0.43 eV higher with its hole self-trapped (and its self-interaction taken out).", "At a charge of +1, it has 1 As at 1.56 Å and 1 Al at 1.81 Å. At a charge of −1, it has 2 Al at 1.82 Å.", "The following capture's numbers are only for information, and aren't settled, since one of its two states is never stable. At a charge of 0 the defect can capture an electron from the conduction-band bottom, which frees 1.93 eV. The atoms then move, by 3.1 amu^½ Å in mass-weighted distance, and give 0.74 eV to phonons, so the emission peaks at 1.18 eV. Of that relaxation, 0.06 eV is the correction for the cell's size, mostly for the ions' polarisation beyond it. The motion and its forces are only those within the cell. By the forces that set off that motion, the phonons' mean energy is 61 meV, and so the Huang–Rhys factor is 12. That makes the band 0.50 eV wide at half its height in the cold, and 0.55 eV at 300 K. The two states' parabolas cross 0.47 eV up, which is the classical barrier to capture without light. Any error in HSE06's gap passes into these energies. This capture is at the level (0/−1), 0.47 eV above the valence-band top and 1.93 eV below the conduction-band bottom. That isn't among the levels above, since the state at a charge of 0 misses being stable by 0.43 eV where it comes nearest. In that state the hole traps itself. 31% of its orbital is on one H, with 24% on one As nearby. The H's 2 bonds to Al, of 1.82 Å, lengthen by 0.18 Å. The angle between those two bonds opens from 123° to 139°.", "With the Fermi level at the valence-band top, the formation energy is 2.60 eV at a charge of 0. By these runs that charge is never stable.", "The remaining notes are on the crystal's structure and ground state.", "The crystal lies 6 meV per atom above another structure of this formula, a measured one (COD 1540257) in space group F-43m."]}, "run_times": {"this_property": ["Our DFT code, r²SCAN single point (4 atoms, 144 k-points): 5 s on 4 vCPUs (Intel Xeon).", "Our DFT code, HSE06 single point with band energies (4 atoms, 144 k-points, bands at 1 k-point): 11 s on 16 vCPUs (Intel Xeon).", "Our DFT code, r²SCAN single point with band energies (4 atoms, 245 k-points, bands at 4 k-points): 6 s on 4 vCPUs (Intel Xeon).", "Our DFT code, r²SCAN DFPT Γ-point phonons, permittivity and Born charges with their ground state (4 atoms, 196 k-points, 600-point k-mesh for the density and further k-points of its own for the field's response): 38 s on 4 vCPUs (AMD EPYC).", "pydefect, finite-size charge corrections, 15 runs: 3 to 4 s each on 4 vCPUs (Intel Xeon), summing to 50 s.", "Its runs, timed or not, include those on the perfect crystal, and any on an element, but not those behind its hull of competing phases."]}}